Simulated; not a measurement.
{"formula": "GdSi2", "space_group": "P6/mmm", "property": "Mössbauer parameters", "of": {"nucleus": "155Gd"}, "method": {"name": "r²SCAN", "program": "dft", "known_error": "In our tests its isomer shifts missed 17 measured ones by 0.02 mm/s on average, of a range of 0.7."}, "notes": ["The parameters are for atoms at rest. Velocities are for the γ ray of 86.5 keV. The coupling is eQVzz, for the ground level's tabulated quadrupole moment Q of +1270 mb (Stone, IAEA, INDC(NDS)-0833, 2021).", "The isomer shift is against a source in SmPd₃, from the density at the nucleus by a straight line that is fitted to the measured shifts of 17 sites. Thirteen of those sites are in closely related silicides, and none is in an oxide. In our tests on three metals, Vzz was 0.4 to 1.6 times the measured one.", "Spin–orbit coupling is left out, which can move the gradients at and beside Gd. In our tests it moved some heavy elements' by next to nothing, and Bi's in Bi₂Se₃ by over half.", "The gradients are those of the magnetic state, whose order, uneven filling of the orbitals or slight distortion can give a site a gradient or an asymmetry that the structure's symmetry forbids.", "The remaining notes are on the crystal's structure and ground state.", "r²SCAN can choose the wrong magnetic order in a metal."], "values": {"sites": {"Gd": {"isomer_shift_mm_per_s": 0.67, "quadrupole_coupling_mm_per_s": -1.48, "Vzz_1e21_V_per_m2": -3.35, "asymmetry": 0, "Vzz_axis": "along c"}}}, "structure": {"cell": {"a": 4.061, "c": 4.058}, "sites": [["Gd", "1a", 0, 0, 0], ["Si", "2d", "1/3", "2/3", 0.5]], "relaxed_in": "r²SCAN", "starting_structure": "a calculated one from the Materials Project"}, "ground_state": {"method": "r²SCAN", "program": "dft", "energy_above_hull_meV_per_atom": 46, "magnetic_order": "antiferromagnetic"}, "notes_on_the_results": {"notes": ["No hyperfine field is given, since in our tests at Eu and Gd its contact part was 3 to 8 times the whole measured field.", "The remaining notes are on the crystal's structure and ground state.", "Another structure of this formula, one from the Materials Project in space group I4_1/amd, lies 5 meV per atom below the crystal."]}, "run_times": {"this_property": ["r²SCAN single point with electric field gradients, 2 runs (6 atoms, spin-polarised): 14 s (2,048 k-points) and 18 s (4,000 k-points) on 16 vCPUs (AMD EPYC)."]}}